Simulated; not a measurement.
{"formula": "Y3MgAgAu2Ga2", "space_group": "Amm2", "property": "electric field gradients and quadrupole couplings", "method": {"name": "r²SCAN", "program": "dft", "known_error": "These runs use's own PAW data, which differ from the ground state's."}, "notes": ["The gradients are for atoms at rest. Vzz is the tensor's principal value of largest size. A coupling is the size of eQVzz/h, for the isotope's tabulated quadrupole moment Q (Stone, IAEA, INDC(NDS)-0833, 2021). A site's number counts its element's sites in the structure's order.", "Spin–orbit coupling is left out, which can move the gradients at and beside Au. In our tests it moved some heavy elements' by next to nothing, and Bi's in Bi₂Se₃ by over half.", "At Y1, Y2, Mg, Ag and Ga, a coarser mesh of k-points may change the gradient by up to a quarter, or by 0.04 × 10²¹ V/m² where it is small."], "caution": "Some of these results are doubtful; see the notes after them.", "structure": {"cell": {"a": 3.908, "b": 13.086, "c": 7.526}, "sites": [["Y", "2a", 0, 0, 0], ["Y", "4d", 0, 0.2099, 0.392], ["Mg", "2b", 0.5, 0, 0.3504], ["Ag", "2a", 0, 0, 0.6046], ["Au", "4e", 0.5, 0.1639, 0.0986], ["Ga", "4e", 0.5, 0.1293, 0.7177]], "relaxed_in": "r²SCAN", "starting_structure": "a calculated one from the Open Quantum Materials Database"}, "values": {"sites": {"Y1": {"Vzz_1e21_V_per_m2": 3.51, "asymmetry": 0.93}, "Y2": {"Vzz_1e21_V_per_m2": 4.24, "asymmetry": 0.67}, "Mg": {"Vzz_1e21_V_per_m2": 0.34, "asymmetry": 0.47, "isotope": "25Mg", "quadrupole_coupling_size_MHz": 1.64, "highest_NQR_line_MHz": 0.472}, "Ag": {"Vzz_1e21_V_per_m2": -2.48, "asymmetry": 0.84}, "Au": {"Vzz_1e21_V_per_m2": 22.3, "asymmetry": 0.35, "Vzz_axis": "along a", "isotope": "197Au", "quadrupole_coupling_size_MHz": 295, "highest_NQR_line_MHz": 150}, "Ga": {"Vzz_1e21_V_per_m2": -3.3, "asymmetry": 0.42, "isotope": "69Ga", "quadrupole_coupling_size_MHz": 13.6, "highest_NQR_line_MHz": 7.02}}}, "ground_state": {"method": "r²SCAN", "program": "dft", "energy_above_hull_meV_per_atom": 41, "magnetic_order": "none"}, "notes_on_the_results": {"notes": ["By Löwdin's projections in the DFT code, Au's d orbitals hold 9.55 electrons, and dxy + dx²−y² − (dxz + dyz)/2 − dz² is 0.00, with z along the axis of Vzz. These counts move charge from anions to cations, so they compare only between sites with like neighbours, and to about 0.03 electron. A positive imbalance makes Vzz more positive, but uneven p orbitals, which aren't counted, often outweigh it.", "The gradient at Au is less sure than the known error says. Those of linear gold(I) were 11 to 38% too small, and those of square-planar gold(III) up to 1.9 mm/s off, most of all where the measured one is near zero.", "Where the asymmetry is near 1, Vzz's sign and axis say little."]}, "run_times": {"this_property": ["r²SCAN single point with electric field gradients (9 atoms, 2,112 k-points): 98 s on 4 vCPUs (Intel Xeon).", "r²SCAN single point with electric field gradients on a coarser k-mesh as a check (9 atoms, 1,040 k-points): 2.2 min on 4 vCPUs (Intel Xeon).", "r²SCAN single point (9 atoms, 480 k-points): 57 s on 4 vCPUs (AMD EPYC).", "Together these used 19 vCPU-minutes."]}}